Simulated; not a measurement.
{"formula": "Ti8Ta", "space_group": "I4/mmm", "property": "optical response and colour of a metal", "method": {"name": "r²SCAN", "program": "dft", "known_error": "In our tests on 21 metals, its reflectance near 633 nm missed the measured one by 4 percentage points in the median, but by 19 to 28 in copper, TiN and AuAl₂, and in an earlier test by 38 in VN."}, "notes": ["The spectrum is that of independent particles, without local fields or spin–orbit coupling. The free electrons' damping isn't calculated, but taken as 0.1 eV. The transitions between bands are smeared by 0.1 eV, and their lifetimes, which would smooth peaks and dips, are left out.", "A reflectance is a flat surface's at normal incidence, and the colour is that of its mirror reflection in daylight. They and ε are means over polarisations. The film is free-standing and has that mean ε, and the sunlight is AM1.5G. The sphere is far smaller than the wavelength, and a value for a range is a mean over photon energy. The dip is the lowest clear local minimum from 390 to 750 nm, and its place is only rough.", "The lowest plasmon is taken as the first energy at which ε₁ rises through zero with an ε₂ under 2, or under 5 if that zero is sharp. The strongest peak of energy loss can lie far higher. Over 8 eV ε₁ often grazes zero, so the plasmon can be many eV wide, and another zero could have counted. Its energy hasn't been tested against measurement."], "structure": {"cell": {"a": 8.748, "c": 4.103}, "sites": [["Ti", "8h", 0.3327, 0.3327, 0], ["Ti", "8i", 0.3343, 0, 0], ["Ta", "2a", 0, 0, 0]], "relaxed_in": "r²SCAN", "starting_structure": "a calculated one from the Alexandria database"}, "values": {"unscreened_plasma_energy_of_free_electrons_eV": 4.98, "least_unscreened_plasma_energy_over_polarisations_eV": 4.9, "polarisation_of_plasmon_and_onset": "none, as they are those of the mean ε", "lowest_plasmon_eV": 17.8, "interband_onset_eV": null, "reflectance_percent": {"450 nm": 50, "550 nm": 50, "633 nm": 53, "650 nm": 53}, "permittivity_at_633_nm": {"ε1": -0.82, "ε2": 18}, "dip_in_reflectance": {"wavelength_nm": 420, "reflectance_percent": 49}, "interband_ε2": {"0.5 eV": 23, "0.75 eV": 28, "1 eV": 32, "1.25 eV": 34, "1.5 eV": 23, "2 eV": 17, "3 eV": 17, "5 eV": 6.4}, "plasmonic_quality_−ε1/ε2_at_633_nm": 0.05, "colour_CIELAB": {"L*": 76, "a*": 2, "b*": 1, "C*": 2}, "sunlight_absorbed_by_an_opaque_piece_percent": 40, "daylight_through_a_10_nm_film_percent": 26, "width_of_hyperbolic_range_eV": 0.0, "absorption_of_a_small_sphere_in_water_um2_per_um3": {"400 to 700 nm": 14, "700 to 1350 nm": 5.4}, "mean_interband_ε2_from_800_to_2500_nm": 29}, "ground_state": {"method": "r²SCAN", "program": "dft", "energy_above_hull_meV_per_atom": 101, "magnetic_order": "none"}, "notes_on_the_results": {"notes": ["The free electrons' plasma energy is 4.98 eV (4.9 across c and 5.1 along c). The mean ε₁ first rises through zero at 2.10 eV, but with an ε₂ of 17 that is too damped to count as a plasmon. The lowest zero that is sharp, or has little loss, is the plasmon at 17.80 eV.", "Up to 8 eV, the mean ε₂ of the transitions between bands has local peaks of 34 at 1.2 eV and 5.5 at 7.6 eV. It is already over 1 at 0.3 eV, the lowest energy that is looked at, so no onset is given. A clear window, in which it stays under 1 just above the plasmon, is looked for only where the plasmon lies under 5 eV.", "The absorption of a small sphere of it in water has no strong, clear peak between 0.5 and 5 eV, but rises to 57 μm² per μm³ by 5 eV. The sphere's plasmon needs ε₁ near −3.5 and a small ε₂.", "From 7.41 eV to 7.48 eV, ε₁ is negative for one polarisation and positive for another. But to count as hyperbolic it has to be larger in size than ε₂ in both, and no such range is 0.05 eV wide. Within that stretch it comes nearest at 7.45 eV, where ε is −0.17 + 4.5i across c and 0.15 + 4.8i along c."]}, "run_times": {"this_property": ["r²SCAN single point with independent-particle optics (9 atoms, 375 k-points, 150 bands, k·p interpolation between the k-points): 86 s on 4 vCPUs (AMD EPYC)."]}}